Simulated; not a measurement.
{"formula": "La2Pt3As", "space_group": "Fmmm", "property": "optical response and colour of a metal", "method": {"name": "r²SCAN", "program": "dft", "known_error": "In our tests on 21 metals, its reflectance near 633 nm missed the measured one by 4 percentage points in the median, but by 19 to 28 in copper, TiN and AuAl₂, and in an earlier test by 38 in VN."}, "notes": ["The spectrum is that of independent particles, without local fields or spin–orbit coupling. The free electrons' damping isn't calculated, but taken as 0.1 eV. The transitions between bands are smeared by 0.1 eV, and their lifetimes, which would smooth peaks and dips, are left out.", "A reflectance is a flat surface's at normal incidence, and the colour is that of its mirror reflection in daylight. They and ε are means over polarisations. The film is free-standing and has that mean ε, and the sunlight is AM1.5G. The sphere is far smaller than the wavelength, and a value for a range is a mean over photon energy.", "r²SCAN misplaces the f levels of La, so the transitions from or to them are unreliable.", "The lowest plasmon is taken as the first energy at which ε₁ rises through zero with an ε₂ under 2, or under 5 if that zero is sharp. The strongest peak of energy loss can lie far higher. Over 8 eV ε₁ often grazes zero, so the plasmon can be many eV wide, and another zero could have counted. Its energy hasn't been tested against measurement."], "values": {"unscreened_plasma_energy_of_free_electrons_eV": 1.93, "least_unscreened_plasma_energy_over_polarisations_eV": 1.83, "polarisation_of_plasmon_and_onset": "along c", "lowest_plasmon_eV": 12.71, "interband_onset_eV": null, "reflectance_percent": {"450 nm": 47, "550 nm": 46, "633 nm": 52, "650 nm": 52}, "permittivity_at_633_nm": {"ε1": 1.4, "ε2": 20}, "interband_ε2": {"0.5 eV": 32, "0.75 eV": 38, "1 eV": 38, "1.25 eV": 33, "1.5 eV": 25, "2 eV": 19, "3 eV": 14, "5 eV": 8.7}, "colour_CIELAB": {"L*": 75, "a*": 4, "b*": 1, "C*": 4}, "sunlight_absorbed_by_an_opaque_piece_percent": 47, "daylight_through_a_10_nm_film_percent": 28, "width_of_hyperbolic_range_eV": 0.0, "absorption_of_a_small_sphere_in_water_um2_per_um3": {"400 to 700 nm": 14, "700 to 1350 nm": 4.4}, "mean_interband_ε2_from_800_to_2500_nm": 35}, "structure": {"cell": {"a": 8.076, "b": 8.849, "c": 15.306}, "sites": [["La", "8f", 0.25, 0.25, 0.25], ["La", "8g", 0.2395, 0, 0], ["Pt", "8i", 0, 0, 0.1705], ["Pt", "16m", 0, 0.2434, 0.4148], ["As", "8i", 0, 0, 0.3339]], "relaxed_in": "r²SCAN", "starting_structure": "a calculated one from the Alexandria database"}, "ground_state": {"method": "r²SCAN", "program": "dft", "energy_above_hull_meV_per_atom": 59, "magnetic_order": "none"}, "notes_on_the_results": {"notes": ["The free electrons' plasma energy is 1.93 eV (1.9 along a, 1.8 along b and 2.1 along c). The plasmon is given for light polarised along c, where the crystal conducts best. That polarisation's ε₁ first rises through zero at 0.31 eV, but with an ε₂ of 65 that is too damped to count as a plasmon. The lowest zero that is sharp, or has little loss, is the plasmon at 12.71 eV.", "Up to 8 eV, the mean ε₂ of the transitions between bands has a local peak of 40 at 0.9 eV. For light polarised along c, the ε₂ of the transitions between bands is already over 1 at 0.3 eV, the lowest energy that is looked at, so no onset is given. A clear window, in which it stays under 1 just above the plasmon, is looked for only where the plasmon lies under 5 eV.", "At 633 nm, by axis, ε is 5.5 + 16i along a, −3.1 + 19i along b and 1.8 + 25i along c. Depending on the polarisation, it reflects 45% along a, 56% along b and 56% along c, a contrast of 11 points.", "The absorption of a small sphere of it in water has no strong, clear peak between 0.5 and 5 eV, but rises to 55 μm² per μm³ by 5 eV. The sphere's plasmon needs ε₁ near −3.5 and a small ε₂.", "From 1.20 eV to 5.13 eV, ε₁ is negative for one polarisation and positive for another, and that is the widest of several such stretches. But to count as hyperbolic it has to be larger in size than ε₂ in both, and no such range is 0.05 eV wide. Within that stretch it comes nearest at 3.80 eV, where ε is 3.9 + 12i along a, −1.4 + 10i along b and −2.5 + 9.6i along c."]}, "run_times": {"this_property": ["r²SCAN single point with independent-particle optics (12 atoms, 243 k-points, 247 bands, k·p interpolation between the k-points): 10 min on 4 vCPUs (Intel Xeon)."]}}